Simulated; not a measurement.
{"formula": "Cu2ScInO4", "space_group": "P-3m1", "property": "refractive index and optical absorption", "method": {"name": "r²SCAN by independent particles, moved to HSE06's gap, without excitons, local fields, phonons or spin–orbit coupling", "program": "dft", "known_error": "In our tests on 54 crystals with direct gaps over 1.2 eV, it missed the refractive index measured below the gap by 3% on average, while Abbe numbers were about a quarter too high, and absorption near the edge was often only half the measured."}, "notes": ["The onsets share the error of HSE06's gap. In our tests on 80 compounds of Cu or Ag, HSE06 missed the measured gap by 0.35 eV on average, and was usually too narrow.", "The remaining notes are on the crystal's structure and ground state.", "r²SCAN binds monovalent Cu in oxides too weakly against divalent Cu and the metal, by about 0.1 eV for each Cu atom in our test against measurement. So it makes Cu₂O unstable against CuO and Cu, though the real one is stable.", "r²SCAN puts Cu's and Ag's filled d levels too high, so such a compound's gap is typically 0.8 to 1.5 eV too narrow, and can close."], "caution": "Some of these results are doubtful; see the notes after them.", "values": {"refractive_index_at_long_wavelengths": 2.11, "electronic_permittivity": 4.45, "refractive_index_at_589_nm": 2.19, "refractive_index_at_589_nm_by_polarisation": {"across c": 2.25, "along c": 2.06}, "birefringence_at_long_wavelengths": 0.153, "birefringence_at_589_nm": 0.19, "abbe_number": null, "onset_of_direct_absorption_at_1_per_μm_eV": 3.53, "onset_above_band_gap_eV": 1.42, "onset_of_direct_absorption_at_10_per_μm_eV": 4.28, "direct_absorption_at_589_nm_per_μm": 0, "efficiency_of_an_ideal_solar_cell_0.5_μm_thick_by_direct_absorption_percent": 1.0}, "structure": {"cell": {"a": 3.26, "c": 11.46}, "sites": [["Cu", "2d", "1/3", "2/3", 0.2455], ["Sc", "1a", 0, 0, 0], ["In", "1b", 0, 0, 0.5], ["O", "2d", "1/3", "2/3", 0.0871], ["O", "2d", "1/3", "2/3", 0.4056]], "relaxed_in": "r²SCAN", "starting_structure": "a calculated one from the Open Quantum Materials Database"}, "ground_state": {"method": "r²SCAN", "program": "dft", "energy_above_hull_meV_per_atom": 19, "magnetic_order": "none"}, "notes_on_the_results": {"notes": ["Every transition is moved up by 1.53 eV, which makes the least direct gap 3.10 eV, as in HSE06. The band gap in HSE06 is 2.11 eV, and without phonons nothing is absorbed between the two.", "The transition across r²SCAN's least direct gap, at Γ, is weak: its Kane energy 2|p|²/m is 0.15 eV, as a mean over polarisations (0.23 across c and 0.00 along c). That is summed over the 2 transitions within about 0.03 eV of the lowest. The first transition at that point whose mean Kane energy is 1 eV or more lies 2.22 eV higher.", "Direct absorption that is under 1 per μm, but can still matter in a thick piece, begins at the least direct gap of 3.10 eV.", "Some polarisation reaches 1 per μm at 3.47 eV, and at 4.24 eV all of them do, a spread of 0.77 eV. By axis, it is first reached at 3.47 eV across c and 4.24 eV along c. In between, the strongest absorption falls back to 1.3 per μm, at 4.20 eV.", "Up to 10 eV, the mean ε₂, smoothed, has peaks of 3.6 at 4.7 eV, 7.9 at 5.4 eV and 4.6 at 8.6 eV.", "The mean index rises by 0.0632 from 656 to 486 nm, for an Abbe number of 18.8, which doesn't count, since with phonons the crystal would absorb some of that light across its indirect gap.", "Sunlight (AM1.5G) offers 12.3 mA/cm² above the band gap of 2.11 eV, of which a film 500 nm thick on a mirror, with no reflection at its front, absorbs 0.7 by direct transitions. With only the radiative loss of a perfect absorber with that gap, a film's efficiency would be 1.0%. With so indirect a gap a real film also absorbs with a phonon's help, as silicon does, and could be far more efficient."]}, "run_times": {"this_property": ["HSE06 single point with band energies (8 atoms, 192 k-points, bands at 6 k-points): 23 s on 16 vCPUs (AMD EPYC).", "r²SCAN single point with independent-particle optics, 2 runs (8 atoms, 225 k-points): 8 s (1 k-point for the optics, 17 empty bands) and 2.0 min (29 empty bands) on 4 vCPUs (AMD EPYC).", "Together these used 15 vCPU-minutes."]}}